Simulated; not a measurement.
{"formula": "Ca2PdAg", "space_group": "Fm-3m", "property": "relaxed structure and formation energy", "method": {"name": "r²SCAN", "program": "dft", "known_error": "On alloys and other crystals with few anions or none in our tests, it missed measured formation enthalpies by 0.05 eV per atom and volumes by 1.5% on average. Its competing phases and elements may have used any of our builds. Put on one zero, their energies agreed within 0.13 meV per atom in nine of ten, but about one magnetic run in fifty ended in another state."}, "notes": ["A learned potential took the relaxation's first steps, and DFT finished it. No distortion of lower symmetry was looked for, except any that an order of spins or orbitals brings, so the crystal may be unstable against one.", "The hull is built from a list of measured and predicted phases of these elements, in the same method. Most of those were relaxed by a learned potential and then loosely by DFT, which in a few left the potential's cell as it was.", "In our tests the cohesive energies of 22 transition metals missed by 0.4 eV per atom on average, and a compound carries its elements' errors in proportion.", "The states at the Fermi level are averaged over about 0.1 eV.", "The formation energy is relative to fcc Ca, fcc Pd (ferromagnetic in r²SCAN, unlike the real metal; the moments lower that metal by about 10 meV per Pd atom) and fcc Ag.", "The relaxed crystal is itself among the listed phases, one from the Materials Project."], "structure": {"cell": {"a": 7.189}, "sites": [["Ca", "8c", 0.25, 0.25, 0.25], ["Pd", "4a", 0, 0, 0], ["Ag", "4b", 0.5, 0.5, 0.5]], "relaxed_in": "r²SCAN", "before_relaxation": {"source": "a calculated one from the Alexandria database", "space_group": "Fm-3m", "cell": {"a": 7.248}, "sites": [["Ca", "8c", 0.25, 0.25, 0.25], ["Pd", "4a", 0, 0, 0], ["Ag", "4b", 0.5, 0.5, 0.5]]}}, "values": {"formation_energy_eV_per_atom": -0.475, "energy_above_hull_meV_per_atom": 32, "cohesive_energy_eV_per_atom": 3.26, "band_gap_eV": 0.0, "states_at_fermi_level_per_eV_per_atom": 0.47, "unenhanced_sommerfeld_coefficient_mJ_per_K2_per_mol_of_atoms": 1.1, "density_g_per_cm3": 5.26, "volume_Å3_per_atom": 23.23, "magnetic_order": "none", "dimensions_of_bonding": 3, "is_polar": false, "nearest_neighbours_Å": {"Ca–Ag": 3.11, "Ca–Pd": 3.11}, "neighbours": {"Ca": "4 Ag at 3.11 Å, 4 Pd at 3.11 Å and 6 Ca at 3.59 Å", "Pd": "8 Ca at 3.11 Å and 6 Ag at 3.59 Å", "Ag": "8 Ca at 3.11 Å and 6 Pd at 3.59 Å"}, "lowest_mixture_of_other_formulas": [{"formula": "Ca4PdAg3", "space_group": "Pmm2", "share_of_atoms": 0.545, "formation_energy_eV_per_atom": -0.403, "structure_is_from": "Alexandria"}, {"formula": "Ca3Pd2", "space_group": "R-3", "share_of_atoms": 0.227, "formation_energy_eV_per_atom": -0.621, "structure_is_from": "the Materials Project"}, {"formula": "Ca2Pd2Ag", "space_group": "Immm", "share_of_atoms": 0.227, "formation_energy_eV_per_atom": -0.609, "structure_is_from": "the Materials Project"}], "energy_above_that_mixture_meV_per_atom": 25}, "notes_on_the_results": {"notes": ["The crystal lies 32 meV per atom above another structure of this formula, one from Alexandria in space group P2_1/m. That structure has a formation energy of −0.508 eV per atom and 24.8 Å³ per atom, and is listed with 8 atoms in its primitive cell. On its own mesh of k-points, that structure's gap is zero in r²SCAN.", "No lower state came from starting with parallel spins."]}, "run_times": {"relaxation_and_ground_state": ["The learned potential PET-MAD, first guess at the structure, which DFT may not use (4 atoms): 14 s on 4 vCPUs (Intel Xeon).", "r²SCAN single point, 4 runs (4 atoms): from 7 s (7×7×7 k-mesh, light settings) to 13 s (5×5×5 k-mesh, spin-polarised) on 4 vCPUs (Intel Xeon), summing to 40 s.", "r²SCAN relaxation, 2 runs (4 atoms, 4 steps): 14 s (432 k-points) and 24 s (13×13×13 k-mesh) on 4 vCPUs (Intel Xeon).", "r²SCAN single point with band energies (4 atoms, 8×8×8 k-mesh, bands at 96 k-points): 18 s on 4 vCPUs (Intel Xeon).", "Together these used 7.3 vCPU-minutes."]}}